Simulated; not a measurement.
{"material": "Pm-3m AuZn(110) on Fm-3m NdS(100)", "family": "joints between two conductors", "design": {"substrate": "NdS", "film": "AuZn", "fit": 1}, "method": "One abrupt interface between two stoichiometric slabs in vacuum, at 0 K, with the film strained to the substrate. Indices are on the axes of each space group's standard setting. Each crystal was relaxed beforehand in r²SCAN+rVV10 in VASP. The learned potential PET-MAD ranked its faces and endings, and with D3 chose the arrangement, and but for magnetic metals and some other magnets set the film's thinning and inner displacements and each slab's far face, which DFT holds as they are. r²SCAN+rVV10 in our DFT code (PAW, 480 eV, dipole correction) relaxed up to 6 Å on each side of the interface, and the same atoms of each slab alone, for up to three pairs of endings. The values are those of the pair with the highest work of separation less the cost of its two cuts, which is the potential's less what the bare slabs gain in DFT.", "check_against_measurements": {"summary": "The works were compared with published values for 30 pairs. The 6 pairs of solid elements, whose values rest on estimated surface energies, were 0.27 J/m² off (root mean square), but the 24 of a metal on a carbide, nitride or boride, mostly measured as liquid drops and then raised by 28% (the median by which the solid metals' calculated surface energies exceed their liquids' measured surface tensions), were 1.3 J/m² too high on average, and their differences hardly beat predicting none (1.15 against 1.26 J/m²). The work functions of 41 faces, nearly all of elements, were 0.31 eV off, and 0.11 eV too low on average. Works between other compounds, and the distance, are unchecked. About a fifth of the library was added after this comparison: most of its magnets, ordered alloys and semimetals, every crystal of over 24 atoms, and those with Pr, Nd or a noble gas.", "properties": {"work of separation": {"bar": "missed, with an error in a change of 1.18 J/m², against a bar of 0.45 and 1.44 for predicting no change", "least_change_taken_as_resolved": "1.45 J/m²"}, "contact potential": {"bar": "missed, with an error in a change of 0.41 eV, against a bar of 0.30 and 0.82 for predicting no change", "least_change_taken_as_resolved": "0.45 eV"}}}, "warnings": ["The 4f electrons of Nd are held in the core, as for a trivalent atom, by pslibrary's PAW files with an added f projector that was set by agreement with VASP.", "Nothing tests how far the two crystals would react in time, or whether this interface could be grown. Other faces, endings or oxygen contents can give very different values."], "substrate": {"formula": "NdS", "space_group": "Fm-3m", "lattice_lengths_A": [5.735, 5.735, 5.735], "face": "(100)", "cells_in_the_ending": 1, "outer_planes_before_relaxing": "NdS, NdS at 2.9 Å", "on_the_relaxed_bare_face": "each element's outermost atom lies at a depth of 0.0 Å for S and 0.3 Å for Nd", "bare_work_function_eV": 2.28}, "film": {"formula": "AuZn", "space_group": "Pm-3m", "lattice_lengths_A": [3.14, 3.14, 3.14], "face": "(110)", "cells_in_the_ending": 1, "outer_planes_before_relaxing": "AuZn, AuZn at 2.2 Å", "on_the_relaxed_bare_face": "each element's outermost atom lies at a depth of 0.0 Å for Zn and 0.0 Å for Au", "note": "The lattice lengths are the unstrained crystal's, and the bare levels the strained film's.", "bare_work_function_eV": 4.91}, "fit": "6 cells of AuZn(110) on 5 of NdS(100), with [001] along [01-3], in 82.2 Å² and 122 atoms; the film is strained by +2.1% and −3.7% in the plane and +1.9% along its normal", "values": {"work_of_separation_J_per_m2": 1.46, "shortest_distance_across_A": 3.0, "contact_potential_eV": 2.64}, "standard_errors": {}, "definitions": {"work_of_separation_J_per_m2": "The energy to part the interface into two relaxed slabs, with the film still strained.", "shortest_distance_across_A": "The shortest distance between an atom of the substrate and one of the film.", "contact_potential_eV": "The film's work function less the substrate's, on the bare faces that join."}, "search": ["the learned potential PET-MAD, with D3's dispersion, relaxed 32 placings, and has a work of separation of 1.60 J/m² for this one", "NdS ends, before relaxing and in one cell of its face, in NdS, NdS at 2.9 Å", "AuZn ends, before relaxing and in one cell of its face, in AuZn, AuZn at 2.2 Å", "the potential has no spin, and was given La in place of Nd"], "other_endings": [], "bonding": "shortest distance across 3.00 Å (Zn–Nd, the film's atom first); contacts within 1.17 times their covalent radii and 0.7 Å of both atoms' shortest: Zn–Nd 8.5 per nm² at 3.00–3.56 Å, Au–Nd 9.7 per nm² at 3.03–3.57 Å", "structure": {"cell_A": [[4.056, 8.111, 0.0], [-8.111, 4.056, 0.0], [0.0, 0.0, 40.32]], "symbols": "Nd S Nd S Nd S Nd S Nd S Nd S Nd S Nd S Nd S Nd S Nd S Nd S Nd S Nd S Nd S Nd S Nd S Nd S Nd S Nd S Nd S Nd S Nd S Nd S Nd S Au Zn Au Zn Au Zn Au Zn Au Zn Au Zn Au Zn Au Zn Au Zn Au Zn Au Zn Au Zn Au Zn Au Zn Au Zn Au Zn Au Zn Au Zn Au Zn Au Zn Au Zn Au Zn Au Zn Au Zn Au Zn Au Zn Au Zn Au Zn Au Zn Au Zn Au Zn Au Zn Au Zn Au Zn Au Zn Au Zn", "substrate_atoms": 50, "positions_from_the_learned_potential_A": [[-4.06, 4.06, 7.14], [-2.03, 6.09, 6.88], [-2.03, 6.09, 9.95], [-4.06, 4.06, 9.97], [-4.06, 4.06, 12.91], [-2.03, 6.08, 12.91], [-2.02, 6.08, 15.83], [-4.05, 8.11, 15.96], [-4.03, 4.07, 19.2], [-2.0, 6.1, 18.65], [-4.06, 8.12, 7.14], [-2.03, 10.15, 6.88], [-2.03, 10.14, 9.95], [-4.06, 8.12, 9.97], [-4.06, 8.11, 12.91], [-2.03, 10.14, 12.91], [-2.03, 10.13, 15.84], [4.05, 8.11, 15.97], [-4.04, 8.11, 19.39], [-2.04, 10.13, 18.68], [-0.0, 0.01, 7.14], [-6.08, 6.09, 6.88], [-6.08, 6.09, 9.95], [-0.0, 0.01, 9.97], [0.0, 0.0, 12.91], [-6.08, 6.08, 12.91], [-6.08, 6.08, 15.85], [0.0, 4.05, 15.97], [4.03, 8.1, 19.18], [-6.06, 6.09, 18.71], [-0.0, 4.06, 7.14], [2.03, 6.09, 6.88], [2.03, 6.09, 9.95], [-0.0, 4.06, 9.97], [-0.0, 4.06, 12.91], [2.03, 6.08, 12.91], [2.03, 6.08, 15.83], [0.0, 8.11, 15.96], [-0.01, 4.05, 19.29], [2.01, 6.04, 18.64], [-0.0, 8.12, 7.14], [-2.03, 2.04, 6.88], [-2.03, 2.03, 9.95], [-0.0, 8.12, 9.97], [-0.0, 8.11, 12.91], [-2.03, 2.03, 12.91], [-2.03, 2.03, 15.84], [-4.05, 4.05, 15.97], [-0.0, 8.1, 19.32], [-2.04, 2.02, 18.68], [-3.64, 9.55, 33.37], [1.77, 5.15, 33.44], [2.45, 6.51, 31.09], [-4.31, 8.2, 31.13], [-3.64, 9.55, 28.87], [1.77, 5.16, 28.87], [2.43, 6.53, 26.6], [-4.36, 8.2, 26.65], [-3.56, 9.58, 24.52], [1.81, 5.23, 24.29], [2.5, 6.55, 21.66], [-4.33, 8.28, 22.4], [0.42, 7.52, 33.37], [-2.28, 7.18, 33.44], [-1.61, 8.54, 31.09], [-0.26, 6.17, 31.13], [0.42, 7.52, 28.87], [-2.28, 7.18, 28.87], [-1.64, 8.53, 26.63], [-0.3, 6.17, 26.65], [0.37, 7.51, 24.44], [-2.35, 7.14, 24.28], [-1.65, 8.47, 21.96], [-0.22, 6.15, 22.12], [-4.99, 6.84, 33.37], [0.42, 2.45, 33.44], [1.1, 3.8, 31.09], [-5.66, 5.49, 31.13], [-4.99, 6.85, 28.87], [0.42, 2.45, 28.87], [1.06, 3.83, 26.61], [-5.73, 5.49, 26.66], [-5.08, 6.81, 24.46], [0.38, 2.46, 24.35], [1.19, 3.79, 22.07], [-5.66, 5.4, 22.06], [-0.93, 4.82, 33.37], [-3.64, 4.48, 33.44], [-2.96, 5.83, 31.09], [-1.61, 3.46, 31.13], [-0.93, 4.82, 28.87], [-3.64, 4.48, 28.87], [-3.01, 5.84, 26.6], [-1.64, 3.49, 26.63], [-0.93, 4.84, 24.39], [-3.63, 4.51, 24.23], [-3.09, 5.89, 21.78], [-1.68, 3.56, 22.11], [-6.34, 4.14, 33.37], [3.12, 7.86, 33.44], [-0.26, 1.1, 31.09], [-2.96, 10.9, 31.13], [-6.34, 4.14, 28.87], [3.12, 7.86, 28.87], [-0.32, 1.11, 26.59], [-2.97, 10.95, 26.68], [-6.35, 4.14, 24.39], [3.09, 7.82, 24.21], [-0.24, 1.22, 21.99], [-2.99, 10.87, 22.14], [-2.28, 2.11, 33.37], [-0.93, 9.88, 33.44], [-4.31, 3.13, 31.09], [1.09, 8.87, 31.13], [-2.28, 2.11, 28.87], [-0.93, 9.89, 28.87], [-4.32, 3.15, 26.59], [1.06, 8.9, 26.63], [-2.27, 2.13, 24.39], [-0.92, 9.86, 24.35], [-4.33, 2.97, 22.02], [1.16, 8.81, 22.21]], "relaxed_positions_A": [[-4.06, 4.06, 7.14], [-2.03, 6.09, 6.88], [-2.03, 6.09, 9.95], [-4.06, 4.06, 9.97], [-4.06, 4.06, 12.91], [-2.03, 6.08, 12.91], [-2.02, 6.08, 15.78], [-4.05, 8.11, 15.88], [-4.02, 4.07, 19.04], [-2.0, 6.09, 18.57], [-4.06, 8.12, 7.14], [-2.03, 10.15, 6.88], [-2.03, 10.14, 9.95], [-4.06, 8.12, 9.97], [-4.06, 8.11, 12.91], [-2.03, 10.14, 12.91], [-2.03, 10.14, 15.79], [4.06, 8.11, 15.88], [-4.03, 8.1, 19.19], [-2.04, 10.14, 18.59], [-0.0, 0.01, 7.14], [-6.08, 6.09, 6.88], [-6.08, 6.09, 9.95], [-0.0, 0.01, 9.97], [0.0, 0.0, 12.91], [-6.08, 6.08, 12.91], [-6.08, 6.08, 15.79], [0.01, 4.05, 15.87], [4.03, 8.11, 19.01], [-6.06, 6.07, 18.61], [-0.0, 4.06, 7.14], [2.03, 6.09, 6.88], [2.03, 6.09, 9.95], [-0.0, 4.06, 9.97], [0.0, 4.06, 12.91], [2.03, 6.08, 12.91], [2.03, 6.08, 15.77], [0.0, 8.11, 15.88], [0.02, 4.05, 19.06], [2.03, 6.06, 18.57], [-0.0, 8.12, 7.14], [-2.03, 2.04, 6.88], [-2.03, 2.03, 9.95], [-0.0, 8.12, 9.97], [0.0, 8.11, 12.91], [-2.03, 2.03, 12.91], [-2.03, 2.03, 15.79], [-4.05, 4.05, 15.88], [-0.01, 8.09, 19.08], [-2.03, 2.03, 18.62], [-3.62, 9.53, 33.16], [1.79, 5.14, 33.23], [2.47, 6.49, 30.88], [-4.29, 8.18, 30.92], [-3.62, 9.53, 28.66], [1.79, 5.14, 28.66], [2.42, 6.52, 26.43], [-4.36, 8.21, 26.46], [-3.54, 9.57, 24.32], [1.84, 5.23, 24.08], [2.59, 6.58, 21.59], [-4.35, 8.28, 22.17], [0.44, 7.5, 33.16], [-2.26, 7.17, 33.23], [-1.59, 8.52, 30.88], [-0.24, 6.15, 30.92], [0.44, 7.51, 28.66], [-2.26, 7.17, 28.66], [-1.64, 8.53, 26.45], [-0.31, 6.16, 26.48], [0.37, 7.48, 24.27], [-2.35, 7.12, 24.08], [-1.61, 8.42, 21.79], [-0.2, 6.16, 21.86], [-4.97, 6.83, 33.16], [0.44, 2.43, 33.23], [1.12, 3.79, 30.88], [-5.64, 5.48, 30.92], [-4.97, 6.83, 28.66], [0.44, 2.44, 28.66], [1.07, 3.82, 26.43], [-5.72, 5.48, 26.46], [-5.09, 6.82, 24.26], [0.38, 2.45, 24.16], [1.11, 3.81, 21.88], [-5.75, 5.44, 21.83], [-0.91, 4.8, 33.16], [-3.62, 4.46, 33.23], [-2.94, 5.82, 30.88], [-1.59, 3.45, 30.92], [-0.91, 4.8, 28.66], [-3.62, 4.46, 28.66], [-3.02, 5.86, 26.43], [-1.64, 3.5, 26.42], [-0.89, 4.85, 24.21], [-3.6, 4.53, 24.1], [-3.2, 5.91, 21.66], [-1.63, 3.6, 21.92], [-6.32, 4.12, 33.16], [3.14, 7.84, 33.23], [-0.24, 1.09, 30.88], [-2.94, 10.88, 30.92], [-6.32, 4.13, 28.66], [3.14, 7.84, 28.66], [-0.33, 1.12, 26.43], [-2.98, 10.95, 26.48], [-6.32, 4.12, 24.2], [3.1, 7.82, 24.09], [-0.27, 1.15, 21.87], [-2.9, 10.84, 21.92], [-2.26, 2.1, 33.16], [-0.91, 9.87, 33.23], [-4.29, 3.11, 30.88], [1.11, 8.86, 30.92], [-2.26, 2.1, 28.66], [-0.91, 9.87, 28.66], [-4.31, 3.13, 26.4], [1.06, 8.9, 26.43], [-2.27, 2.13, 24.16], [-0.89, 9.83, 24.13], [-4.28, 3.07, 21.88], [1.08, 8.8, 22.01]], "largest_force_eV_per_A": 0.048}, "run_times": ["structure search with the learned potential PET-MAD and D3 (122 atoms): 105 s on 16 vCPUs (AMD EPYC).", "r²SCAN+rVV10 relaxation of a slab in our DFT code, 3 runs (50 to 122 atoms): 82 to 603 s each on 16 vCPUs (Intel Xeon).", "r²SCAN+rVV10 single point of a slab in our DFT code, 3 runs (50 to 122 atoms): 51 to 389 s each on 16 vCPUs (Intel Xeon)."]}